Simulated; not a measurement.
{"reaction": "[Ru(H₂O)₆]³⁺ + C₃H₆NO₂⁻ ⇌ [Ru(C₃H₆NO₂)(H₂O)₄]²⁺ + 2 H₂O", "what": "Binding of C₃H₆NO₂⁻, to give Ru(III) with 1 × β-alaninate, at a net charge of +2", "ligand": {"name": "β-alaninate", "as_a_neutral_molecule": "C₃H₇NO₂", "SMILES_without_its_movable_protons,_and_with_its_donors_numbered": "[NH2:1]CCC([O-:2])=[O:3]"}, "about": "An equilibrium in water at 25 °C and infinite dilution, of the sort that decides what wet etches, cleans and polishes dissolve and keep in solution. A complex here has one central atom, and is given in its lowest form found, with whatever number of bound waters that has. Ions and ligands are crossed to fill series, so many of these species would really precipitate, polymerise or react further, or form too slowly to be seen, and none of that is considered.", "series": ["Binding of C₃H₆NO₂⁻, to give M(III) with 1 × β-alaninate, at a net charge of +2", "Binding of L, with a charge of −1, to give Ru(III) with 1 × L, at a net charge of +2", "Binding of C₃H₆NO₂⁻, to give Ru(III) with n × β-alaninate, at a net charge of +3 − n"], "method": {"solvent": "There are two models of the water, both inside a continuum. The fuller one gives each solute 12 explicit outer waters, beyond any that are bound to its centre. The other has no outer waters. The continuum has no hydrogen bonds, and hydrates small or highly charged ions too weakly, so without outer waters a reaction that neutralises charge is often too favourable by many powers of ten.", "structures": "The learned potential OrbMol-v2, with a cheap continuum and corrections from DFT, searched the number of bound waters, the donors, the protons' places, the shape and the conformation. The lowest forms were then relaxed in B3LYP-D4 by PySCF, in C-PCM water with SMD's radii, with def2-SVP on H to F, def2-TZVP on heavier atoms (less the main groups' f functions), and diffuse functions on N, chalcogens and halogens. They were ranked by their free energy in ωB97M-V, the main method, less 8 kJ/mol for each bound water, which is our estimate of its gain from outer waters. The lowest was given outer waters, as were any close second and any likely form with one or two more bound waters, which may last only among outer ones. The lowest of those was then taken, by that method and the potential's vibrations, or by DFT's own where those were in doubt. It's used in every method. The model with no outer waters uses the form from which that cluster was begun, which needn't be its own lowest. Except under its clusters, a species is described below as it is with no outer waters.", "outer_waters": "The learned potential searched about 250 arrangements of the outer waters on that form, and B3LYP-D4 relaxed the whole of the likeliest cluster in which the solute keeps its protons and ligands. Its vibrations are from one-sided differences of DFT's forces, less the potential's estimate of their anharmonic error. A solute X has the chemical potential of X(H₂O)₁₂, less that of (H₂O)₁₂ at a twelfth of the liquid's concentration. One minimum so stands for the liquid's many arrangements. Bound waters may come off as it relaxes, which leaves more than 12 outer ones, and those further ones are subtracted at water's own chemical potential. The solute's conformation isn't searched again among the waters, so it may keep an inner hydrogen bond that they would really open. A free ligand, or an ion with only water's ligands, usually has the mean of two or three independent searches. Any CCSD(T) value with outer waters is ωB97M-V's, plus what CCSD(T) changes in the reaction without them, in which each proton is for this counted as H₃O⁺ less H₂O. There is none if a species has another form among the waters.", "free_energies": "All methods share the terms for nuclear motion: a rigid rotor with B3LYP-D4's unscaled harmonic vibrations, from differences of its forces, with Grimme's free-rotor entropy for modes under about 100 cm⁻¹. Small imaginary wavenumbers, which waters' nearly free turns often give, count as real. The terms include the spin's multiplicity and the symmetry number, which for a complex and its clusters is that of its donors on the nearest ideal polyhedron, halved if it's chiral and its ligand isn't. A linear complex has the whole molecule's, if that is larger. Other forms, conformers and orbital degeneracy aren't counted. Solutes are at 1 mol/L, and water is the pure liquid.", "energies": "Final energies are single points by PySCF, in the def2-TZVPD basis with density fitting, in SMD's continuum of water at 25 °C, with SMD18's radii for Br and I and at least 2 Å for each metal. Elements past Kr have def2's scalar-relativistic core potentials, and there is no other relativity, no spin–orbit coupling and no counterpoise correction. The second continuum is C-PCM, with 1.2 times the van der Waals radii (1.32 Å for H, and at least 2.4 Å for metals) and no surface tensions. The values in a vacuum are on the same structures. There most ions with two or more negative charges don't bind their last electrons, which only the basis holds in. Open shells are unrestricted. Several fillings of the centre's open shell were tried where its levels lie close.", "water": "With outer waters, a water molecule's chemical potential is the step from (H₂O)₁₂ to (H₂O)₁₃, by the means of about 16 searches of each. Without them, it's that of one molecule in the continuum, at 55.34 mol/L.", "properties": "Charges, spins and Wiberg's bond orders are of ωB97M-V's orbitals in SMD, in intrinsic atomic orbitals that are built on the free atoms' Hartree–Fock orbitals. The frontier levels are that calculation's too, where the lowest empty one is often a diffuse state, and the dipole is about the centre of mass.", "tests": "Of 464 species that were searched again with twice the starts, 13 came out over 14 kJ/mol lower with outer waters, which is 2.5 powers of ten in a constant, and 13 as much higher. The largest fall was 25 kJ/mol. Of 925 searches of outer waters on ions that had several, 1 ended over 25 kJ/mol above their middle one, or the lower of two. Such a stray is left out, but wouldn't be noticed in a complex with a ligand, which nearly always has only one. In 189 reactions with no outer waters, ωB97M-V/def2-QZVPPD was 2.9 kJ/mol from the main method on average (4.2% of their free energies' mean size). In 189 reactions with no outer waters, ωB97M-V by Psi4 was 0.9 kJ/mol from the main method on average (1.3% of their free energies' mean size).", "runs": "The runs below include those on rival forms, whose warnings needn't apply to the forms that are used."}, "results": [{"model": "with 12 outer waters", "equation": "[Ru(H₂O)₆]³⁺ + C₃H₆NO₂⁻ ⇌ [Ru(C₃H₆NO₂)(H₂O)₄]²⁺ + 2 H₂O", "known_error": "Against 553 binding constants that were measured, or follow from measured constants, ωB97M-V's values with 12 outer waters were 2.5 powers of ten off on average (50% of their mean size), with a mean error of +1.8. The other methods' average misses were: PBE0-D3(BJ) 3.3, r²SCAN-D4 2.9, CCSD(T) 2.5 (on 131). Between like-charged cases that differ only in the ion or the ligand, the 2741 changes were off by 67% of their measured mean size, and 92% of the 1754 of a power of ten or more had the right sign. Within one oxidation state, the 2708 changes were off by 67% of their measured mean size, and 92% of the 1736 of a power of ten or more had the right sign. The check of ωB97M-V, whose marks were 2 powers of ten, 50% and 85%, was missed. For the 172 with a ligand that we class, like this one, as binding by two donors, the mean error was +2.3, with a standard deviation of 1.8. For the 51 with this case's charges, the mean error was +0.3, with a standard deviation of 2.1. Too few have this ion or this ligand to give an error for those.", "scatter": "Independent searches of one solute's outer waters scatter by about 6 kJ/mol, which here is a standard deviation of about 1.3 in the value.", "log₁₀ K of binding": {"ωB97M-V": 15.4, "PBE0-D3(BJ)": 17.0, "r²SCAN-D4": 16.4}, "agreement": "The 3 methods agree in sign, and span 1.6, or 10% of ωB97M-V's value. They share the structures and the model of the water, whose errors aren't in that spread."}, {"model": "with no outer waters", "equation": "[Ru(H₂O)₆]³⁺ + C₃H₆NO₂⁻ ⇌ [Ru(C₃H₆NO₂)(H₂O)₄]²⁺ + 2 H₂O", "known_error": "Against 553 binding constants that were measured, or follow from measured constants, ωB97M-V's values with no outer waters were 9.3 powers of ten off on average (185% of their mean size), with a mean error of +9.3. The other methods' average misses were: PBE0-D3(BJ) 10.0, r²SCAN-D4 10.1, LC-ωPBE-D3(BJ) 10.4, CCSD(T) 9.1 (on 188). Between like-charged cases that differ only in the ion or the ligand, the 2741 changes were off by 121% of their measured mean size, and 93% of the 1754 of a power of ten or more had the right sign. Within one oxidation state, the 2708 changes were off by 120% of their measured mean size, and 93% of the 1736 of a power of ten or more had the right sign. The check of ωB97M-V, whose marks were 2 powers of ten, 50% and 85%, was missed. For the 172 with a ligand that we class, like this one, as binding by two donors, the mean error was +9.8, with a standard deviation of 4.6. For the 51 with this case's charges, the mean error was +10.5, with a standard deviation of 5.4. Too few have this ion or this ligand to give an error for those.", "log₁₀ K of binding": {"ωB97M-V": 29.3, "PBE0-D3(BJ)": 31.2, "r²SCAN-D4": 31.2, "LC-ωPBE-D3(BJ)": 30.8}, "agreement": "The 4 methods agree in sign, and span 1.9, or 6% of ωB97M-V's value. They share the structures and the model of the water, whose errors aren't in that spread.", "in_another_continuum": {"ωB97M-V in C-PCM": 40.2}}], "free_energy's_parts_kJ_per_mol": {"ωB97M-V energy in a vacuum": -1354.4, "ωB97M-V SMD solvation": 1203.4, "B3LYP-D4 nuclear motion, with spin and symmetry": -15.9, "total with no outer waters": -167.0, "ωB97M-V change to the model with outer waters": 79.2, "total with 12 outer waters": -87.8}, "species": [{"species": "[Ru(H₂O)₆]³⁺", "spin": "doublet", "spins_tried": ["doublet"], "ωB97M-V_⟨S²⟩": 0.752, "coordination_number": 6, "shape": "octahedral", "bonds_to_the_centre": [{"donor": "H₂O", "B3LYP-D4_lengths_Å": [2.025, 2.026, 2.033, 2.034, 2.084, 2.084], "ωB97M-V_bond_orders": [0.41, 0.41, 0.41, 0.41, 0.35, 0.35]}], "ωB97M-V_charges_e": {"Ru": 1.47, "H₂O, on average": 0.26}, "ωB97M-V_spin_on_the_centre": 0.92, "most_positive_proton": {"on": "O", "ωB97M-V_charge_e": 0.459, "B3LYP-D4_bond_length_Å": 0.975}, "ωB97M-V_levels_eV": {"highest filled": -10.667, "lowest empty": -1.834}, "ωB97M-V_dipole_D": 0.03, "ωB97M-V_SMD_solvation_energy_kJ_per_mol": -1990.6, "B3LYP-D4_zero_point_energy_kJ_per_mol": 409.2, "symmetry_number": 24, "searched": {"relaxations by the learned potential": 396, "constitutions ranked by DFT": 6, "forms that DFT began to relax": 10}, "its_clusters_with_outer_waters": [{"hydrogen_bonds_given_to_the_outer_waters": 12, "hydrogen_bonds_taken_from_them": 2, "ωB97M-V_charge_on_them_e": 0.99, "B3LYP-D4_bonds_to_the_centre_Å": {"H₂O": [2.018, 2.02, 2.039, 2.05, 2.105, 2.11]}, "ωB97M-V_chemical_potential_less_that_with_no_outer_waters_kJ_per_mol": -108.7}, {"hydrogen_bonds_given_to_the_outer_waters": 12, "hydrogen_bonds_taken_from_them": 2, "ωB97M-V_charge_on_them_e": 0.98, "B3LYP-D4_bonds_to_the_centre_Å": {"H₂O": [2.026, 2.027, 2.041, 2.057, 2.096, 2.103]}, "ωB97M-V_chemical_potential_less_that_with_no_outer_waters_kJ_per_mol": -104.3}, {"hydrogen_bonds_given_to_the_outer_waters": 12, "hydrogen_bonds_taken_from_them": 2, "ωB97M-V_charge_on_them_e": 1.02, "B3LYP-D4_bonds_to_the_centre_Å": {"H₂O": [2.021, 2.027, 2.031, 2.058, 2.094, 2.121]}, "ωB97M-V_chemical_potential_less_that_with_no_outer_waters_kJ_per_mol": -104.6}]}, {"species": "C₃H₆NO₂⁻", "spin": "singlet", "most_positive_proton": {"on": "N", "ωB97M-V_charge_e": 0.297, "B3LYP-D4_bond_length_Å": 1.021}, "ωB97M-V_most_negative_donor's_charge_e": -0.79, "ωB97M-V_levels_eV": {"highest filled": -9.236, "lowest empty": 1.227}, "ωB97M-V_dipole_D": 9.16, "ωB97M-V_SMD_solvation_energy_kJ_per_mol": -305.6, "B3LYP-D4_zero_point_energy_kJ_per_mol": 248.9, "symmetry_number": 1, "searched": {"relaxations by the learned potential": 176, "constitutions ranked by DFT": 1, "forms that DFT began to relax": 5}, "its_clusters_with_outer_waters": [{"hydrogen_bonds_given_to_the_outer_waters": 0, "hydrogen_bonds_taken_from_them": 6, "ωB97M-V_charge_on_them_e": -0.46, "ωB97M-V_chemical_potential_less_that_with_no_outer_waters_kJ_per_mol": -20.6}, {"hydrogen_bonds_given_to_the_outer_waters": 0, "hydrogen_bonds_taken_from_them": 6, "ωB97M-V_charge_on_them_e": -0.46, "ωB97M-V_chemical_potential_less_that_with_no_outer_waters_kJ_per_mol": -15.7}, {"hydrogen_bonds_given_to_the_outer_waters": 0, "hydrogen_bonds_taken_from_them": 6, "ωB97M-V_charge_on_them_e": -0.47, "ωB97M-V_chemical_potential_less_that_with_no_outer_waters_kJ_per_mol": -18.3}]}, {"species": "[Ru(C₃H₆NO₂)(H₂O)₄]²⁺", "spin": "doublet", "spins_tried": ["doublet"], "ωB97M-V_⟨S²⟩": 0.753, "coordination_number": 6, "shape": "octahedral", "opposite_each_other": ["H₂O and H₂O", "H₂O and amine N of C₃H₆NO₂", "H₂O and carboxyl O of C₃H₆NO₂"], "bonds_to_the_centre": [{"donor": "carboxyl O of C₃H₆NO₂", "B3LYP-D4_lengths_Å": [1.968], "ωB97M-V_bond_orders": [0.56]}, {"donor": "amine N of C₃H₆NO₂", "B3LYP-D4_lengths_Å": [2.072], "ωB97M-V_bond_orders": [0.5]}, {"donor": "H₂O", "B3LYP-D4_lengths_Å": [2.049, 2.051, 2.08, 2.152], "ωB97M-V_bond_orders": [0.38, 0.38, 0.33, 0.26]}], "ωB97M-V_charges_e": {"Ru": 1.35, "C₃H₆NO₂": -0.24, "H₂O, on average": 0.22}, "ωB97M-V_spin_on_the_centre": 0.91, "most_positive_proton": {"on": "O", "ωB97M-V_charge_e": 0.454, "B3LYP-D4_bond_length_Å": 0.974}, "ωB97M-V_levels_eV": {"highest filled": -9.947, "lowest empty": -1.337}, "ωB97M-V_dipole_D": 22.08, "ωB97M-V_SMD_solvation_energy_kJ_per_mol": -1031.2, "B3LYP-D4_zero_point_energy_kJ_per_mol": 534.2, "symmetry_number": 1, "searched": {"relaxations by the learned potential": 440, "constitutions ranked by DFT": 42, "forms that DFT began to relax": 18}, "other_forms": [{"form": "[Ru(C₃H₇NO₂)(OH)(H₂O)₃]²⁺", "spin": "doublet", "shape": "octahedral", "donors": {"amine N of C₃H₇NO₂": 1, "carboxyl O of C₃H₇NO₂": 1, "OH": 1, "H₂O": 3}, "the_ligands'_movable_protons_are_on": {"carboxyl O": 1}, "free_energy_above_it_with_no_outer_waters_kJ_per_mol": {"ωB97M-V": 6.1, "PBE0-D3(BJ)": 6.3, "r²SCAN-D4": 2.6, "LC-ωPBE-D3(BJ)": 10.0}}, {"form": "[Ru(C₃H₇NO₂)(OH)(H₂O)₄]²⁺", "spin": "doublet", "shape": "octahedral", "donors": {"carboxyl O of C₃H₇NO₂": 1, "H₂O": 4, "OH": 1}, "the_ligands'_movable_protons_are_on": {"amine N": 1}, "free_energy_above_it_with_no_outer_waters_kJ_per_mol": {"ωB97M-V": 14.6, "PBE0-D3(BJ)": 14.6, "r²SCAN-D4": 5.7, "LC-ωPBE-D3(BJ)": 20.7}}], "B3LYP-D4_harmonic_wavenumbers_cm⁻¹": "39 55 64 127 143 151 159 162 176 188 200 210 233 244 269 280 354 382 387 402 423 430 480 494 503 522 526 565 643 710 729 772 786 814 848 894 911 988 1034 1092 1161 1195 1272 1315 1340 1373 1406 1422 1460 1581 1585 1612 1615 1626 1670 3043 3072 3131 3135 3437 3497 3699 3704 3712 3721 3776 3778 3788 3793", "B3LYP-D4_atoms_Å": "Ru 0.000 0.000 0.000; N -1.782 0.398 -0.979; C -2.108 -0.547 -2.073; C -2.116 -1.987 -1.578; C -0.755 -2.583 -1.268; O 0.163 -1.833 -0.700; O -0.505 -3.760 -1.525; H -1.754 1.352 -1.358; H -2.555 0.401 -0.302; H -3.100 -0.293 -2.477; H -1.369 -0.406 -2.874; H -2.595 -2.630 -2.327; H -2.724 -2.063 -0.658; O 1.080 0.688 -1.602; O 1.887 -0.366 0.967; O -0.009 1.921 0.797; O -1.017 -0.706 1.632; H 2.012 0.903 -1.417; H 0.719 1.415 -2.139; H 2.114 -1.311 1.014; H 1.948 -0.038 1.880; H 0.674 2.128 1.459; H -0.846 2.295 1.126; H -1.895 -0.347 1.854; H -0.507 -0.752 2.461", "forms_compared_with_outer_waters": {"about": "Each is from its own search, and as DFT left it. Their free energies are by ωB97M-V and the learned potential's vibrations, and are unsure by about 10 kJ/mol. ", "forms": [{"form": "[Ru(C₃H₆NO₂)(H₂O)₄]²⁺", "spin": "doublet", "shape": "octahedral", "donors": {"amine N of C₃H₆NO₂": 1, "carboxyl O of C₃H₆NO₂": 1, "H₂O": 4}, "free_energy_kJ_per_mol": 0}, {"form": "[Ru(C₃H₇NO₂)(OH)(H₂O)₃]²⁺", "spin": "doublet", "shape": "octahedral", "donors": {"amine N of C₃H₇NO₂": 1, "carboxyl O of C₃H₇NO₂": 1, "OH": 1, "H₂O": 3}, "the_ligands'_movable_protons_are_on": {"carboxyl O": 1}, "free_energy_kJ_per_mol": 31}, {"form": "[Ru(C₃H₇NO₂)(OH)(H₂O)₄]²⁺", "spin": "doublet", "shape": "octahedral", "donors": {"carboxyl O of C₃H₇NO₂": 1, "H₂O": 4, "OH": 1}, "the_ligands'_movable_protons_are_on": {"amine N": 1}, "free_energy_kJ_per_mol": 42}]}, "its_clusters_with_outer_waters": [{"hydrogen_bonds_given_to_the_outer_waters": 9, "hydrogen_bonds_taken_from_them": 3, "ωB97M-V_charge_on_them_e": 0.61, "B3LYP-D4_bonds_to_the_centre_Å": {"carboxyl O of C₃H₆NO₂": [2.013], "amine N of C₃H₆NO₂": [2.071], "H₂O": [2.034, 2.038, 2.054, 2.17]}, "ωB97M-V_chemical_potential_less_that_with_no_outer_waters_kJ_per_mol": -63.0}], "the_first_cluster's_B3LYP-D4_atoms_Å": "Ru 0.000 0.000 0.000; N -1.775 0.572 -0.902; C -2.143 -0.228 -2.089; C -2.294 -1.702 -1.738; C -1.019 -2.460 -1.415; O -0.041 -1.848 -0.796; O -0.911 -3.654 -1.710; H -1.701 1.558 -1.172; H -2.544 0.532 -0.222; H -3.097 0.146 -2.491; H -1.373 -0.079 -2.857; H -2.789 -2.228 -2.564; H -2.955 -1.807 -0.859; O 1.033 0.679 -1.620; O 1.921 -0.512 0.871; O 0.133 1.830 0.923; O -1.011 -0.695 1.622; H 1.988 0.924 -1.419; H 0.635 1.417 -2.164; H 2.014 -1.478 1.058; H 2.128 -0.003 1.680; H 0.852 1.866 1.619; H -0.701 2.250 1.301; H -1.897 -0.260 1.785; H -0.489 -0.695 2.487; O 3.503 1.165 -0.865; H 3.499 2.023 -0.379; H 3.374 0.492 -0.171; O 0.339 -0.764 3.854; H 0.718 -1.682 3.823; H 1.100 -0.166 3.803; O -2.027 3.050 1.770; H -2.093 3.768 1.084; H -1.914 3.502 2.621; O -1.938 4.872 -0.215; H -2.403 5.718 -0.138; H -2.259 4.458 -1.059; O 3.248 3.521 0.592; H 2.464 3.970 0.206; H 3.936 4.199 0.675; O -3.297 0.625 1.768; H -2.999 1.561 1.855; H -3.952 0.477 2.466; O 0.757 4.074 -0.608; H 0.565 3.237 -0.128; H -0.042 4.614 -0.429; O -2.583 3.642 -2.558; H -3.179 2.880 -2.502; H -1.700 3.267 -2.786; O 1.155 -3.331 3.567; H 1.977 -3.596 4.008; H 1.356 -3.371 2.603; O 2.262 1.757 2.462; H 2.255 2.067 3.380; H 2.758 2.434 1.941; O 1.686 -3.192 0.859; H 1.033 -2.942 0.164; H 2.350 -3.745 0.421; O 0.041 2.795 -2.885; H 0.379 3.401 -2.174; H 0.504 3.047 -3.700"}], "run_times": ["a search by a learned potential (OrbMol-v2, with a cheap continuum), with single points by B3LYP-D4 in C-PCM water in PySCF, 4 runs (3 to 19 atoms): 18 to 195 s each on 8 vCPUs (AMD EPYC).", "relaxation of the likeliest forms by B3LYP-D4 in C-PCM water, in PySCF, 2 runs (19 atoms): 747 to 863 s each on 8 vCPUs (AMD EPYC).", "a search by a learned potential (OrbMol-v2, with a cheap continuum), with single points and forces by B3LYP-D4 in C-PCM water in PySCF (19 atoms): 160 s on 8 vCPUs (Intel Xeon).", "relaxation of the likeliest forms by B3LYP-D4 in C-PCM water, in PySCF, 2 runs (3 to 12 atoms): 17 to 199 s each on 4 vCPUs (AMD EPYC).", "vibrations by B3LYP-D4 in C-PCM water, in PySCF, 2 runs (3 to 12 atoms): 5 to 190 s each on 4 vCPUs (AMD EPYC).", "def2-TZVPD single points in PySCF, in four functionals in SMD water, and in ωB97M-V also in C-PCM and a vacuum, 13 runs (3 to 28 atoms): 11 to 1,708 s each on 4 vCPUs (AMD EPYC, Intel Xeon).", "vibrations by B3LYP-D4 in C-PCM water, in PySCF, 4 runs (19 to 28 atoms): 388 to 1,206 s each on 16 vCPUs (AMD EPYC).", "a search of outer waters by a learned potential (OrbMol-v2, with a cheap continuum), 9 runs (48 to 64 atoms): 503 to 1,404 s each on 32 vCPUs (AMD EPYC, Intel Xeon).", "relaxation with outer waters by B3LYP-D4 in C-PCM water, in PySCF, 6 runs (48 to 55 atoms): 413 to 1,447 s each on 16 vCPUs (AMD EPYC, Intel Xeon).", "vibrations with outer waters by B3LYP-D4 in C-PCM water, in PySCF, 17 runs (48 to 61 atoms): 1,280 to 2,208 s each on 32 vCPUs (AMD EPYC, Intel Xeon).", "def2-TZVPD single points in PySCF, in three functionals in SMD water, 6 runs (48 to 55 atoms): 660 to 2,246 s each on 16 vCPUs (AMD EPYC).", "a search by a learned potential (OrbMol-v2, with a cheap continuum), with single points and forces by B3LYP-D4 in C-PCM water in PySCF, 2 runs (31 atoms): 1,071 to 1,389 s each on 16 vCPUs (AMD EPYC).", "relaxation of the likeliest forms by B3LYP-D4 in C-PCM water, in PySCF, 2 runs (28 atoms): 1,600 to 1,844 s each on 16 vCPUs (AMD EPYC).", "relaxation with outer waters by B3LYP-D4 in C-PCM water, in PySCF, 3 runs (61 to 64 atoms): 1,568 to 2,064 s each on 32 vCPUs (AMD EPYC).", "def2-TZVPD single points in PySCF, in three functionals in SMD water, 3 runs (61 to 64 atoms): 1,204 to 1,454 s each on 32 vCPUs (AMD EPYC, Intel Xeon)."]}